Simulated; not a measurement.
{"formula": "Cu2CdGeTeS3", "space_group": "Cm", "property": "lattice thermal conductivity", "of": {"temperature_K": 300}, "method": {"name": "the phonons' Boltzmann equation with three-phonon, four-phonon and isotope scattering, and wave-like tunnelling between branches, on forces from r²SCAN", "program": "The DFT code, phono3py 4.13 and FourPhonon 1.3, with our own scripts for the force constants", "known_error": "In our test of r²SCAN near 300 K on 44 crystals that are bonded in three dimensions, it lay typically 13% above single crystals' measured values and 50% above polycrystals', and one in ten was off by a factor of 2."}, "notes": ["Te and S are ordered here on sites with like surroundings, over which a real sample may mix them at random. The conductivity is the ordered model's. Scattering by disorder is left out, so the disordered alloy's may be several times lower, above all where it mixes unlike masses.", "The conductivity is a mean over directions, for the perfect lattice as it is at 0 K, whether or not that survives to this temperature.", "The force constants were fitted to the forces in 178 randomly displaced supercells, with Born charges found by perturbation theory with r²SCAN.", "The strongest bonds set the cubic forces' share, which says little of a loosely held atom.", "The carriers' medians are weighted by the heat that each mode carries, and that of the free path needn't be the product of the other two. These medians follow whichever modes still carry the heat, so more scattering can raise them.", "Branches are counted from the lowest at each wavevector.", "The phonons' mesh has 1,458 wavevectors, and a listed mode's share of the heat is that of all its equivalent wavevectors together. The modes nearest Γ also stand for the longer waves that the mesh misses, so their shares, and those of the lowest frequencies, depend on the mesh. The four-phonon rates are sampled at random, so the lifetime and share of a mode that is scattered mostly that way can be far off.", "Tunnelling between branches is in the conductivity, and is left out of the shares of the heat and of the medians.", "The grains' walls are taken to scatter every phonon. The values by axis within one grain have the bulk crystal's tunnelling.", "Wavevectors q are in the reciprocal axes of the conventional cell.", "The values leave out spin–orbit coupling.", "The remaining notes are on the crystal's structure and ground state.", "r²SCAN puts Cu's and Ag's filled d levels too high, so such a compound's gap is typically 0.6 to 1.1 eV too narrow, and can close."], "structure": {"cell": {"a": 8.033, "b": 7.992, "c": 6.672, "beta": 125.58}, "sites": [["Cu", "4b", 0, 0.2234, 0], ["Cd", "2a", 0.4881, 0, 0.4547], ["Ge", "2a", 0.9656, 0, 0.4669], ["Te", "2a", 0.3575, 0, 0.7596], ["S", "2a", 0.8784, 0, 0.7346], ["S", "4b", 0.3474, 0.2754, 0.2073]], "relaxed_in": "r²SCAN", "starting_structure": "a calculated one from the Open Quantum Materials Database"}, "values": {"conductivity_W_per_m_K": 3.6, "conductivity_by_axis_W_per_m_K": {"a": 3.9, "b": 3.6, "c": 3.4}, "principal_conductivities_W_per_m_K": [3.2, 3.6, 3.9], "isotopically_pure_conductivity_W_per_m_K": 3.6, "conductivity_in_100_nm_grains_W_per_m_K": 1.8, "conductivity_by_axis_within_one_100_nm_grain_W_per_m_K": {"a": 1.9, "b": 1.9, "c": 1.6}, "frequency_below_which_heat_is_carried_in_100_nm_grains_cm-1": {"50%": 40, "90%": 81}, "percent_of_heat_by_the_lowest_three_branches_in_100_nm_grains": 81, "lattice_thermal_diffusivity_mm2_per_s": 2.0, "isochoric_heat_capacity_MJ_per_m3_K": 1.77, "heat_carriers": {"median_free_path_nm": 130, "median_speed_km_per_s": 2.2, "median_lifetime_ps": 42, "percent_of_heat_capacity_that_carries_half_the_heat": 0.33}, "frequency_below_which_heat_is_carried_cm-1": {"50%": 29, "90%": 57}, "percent_of_heat_by_frequency_cm-1": {"0 to 20": 25, "20 to 30": 25, "30 to 40": 20, "40 to 50": 16, "50 to 60": 5, "60 to 70": 2, "70 to 80": 1, "80 to 90": 1, "over 90": 4}, "percent_of_heat_by_branch": {"1": 34, "2": 33, "3": 23, "4": 1, "5": 2, "6": 1, "7 to 24": 5}, "modes_that_carry_the_most_heat": [{"branch": 3, "at": "q = (1/9, 0, 0)", "equivalent_wavevectors": 2, "frequency_cm-1": 28, "speed_km_per_s": 4.7, "lifetime_ps": 81, "percent_of_heat": 3.2}, {"branch": 3, "at": "q = (0, 1/9, 0)", "equivalent_wavevectors": 2, "frequency_cm-1": 21, "speed_km_per_s": 4.5, "lifetime_ps": 100, "percent_of_heat": 3.0}, {"branch": 1, "at": "q = (1/9, 1/9, 0)", "equivalent_wavevectors": 4, "frequency_cm-1": 15, "speed_km_per_s": 2.5, "lifetime_ps": 140, "percent_of_heat": 2.5}, {"branch": 3, "at": "q = (1/9, 0, −1/9)", "equivalent_wavevectors": 2, "frequency_cm-1": 28, "speed_km_per_s": 4.5, "lifetime_ps": 68, "percent_of_heat": 2.5}, {"branch": 1, "at": "q = (1/9, 1/9, −1/9)", "equivalent_wavevectors": 4, "frequency_cm-1": 15, "speed_km_per_s": 2.4, "lifetime_ps": 130, "percent_of_heat": 2.2}, {"branch": 2, "at": "q = (1/9, 0, 0)", "equivalent_wavevectors": 2, "frequency_cm-1": 12, "speed_km_per_s": 2.2, "lifetime_ps": 250, "percent_of_heat": 2.2}, {"branch": 1, "at": "q = (1/9, 0, −1/9)", "equivalent_wavevectors": 2, "frequency_cm-1": 12, "speed_km_per_s": 2.2, "lifetime_ps": 250, "percent_of_heat": 2.2}, {"branch": 3, "at": "q = (1/9, 1/9, 0)", "equivalent_wavevectors": 4, "frequency_cm-1": 32, "speed_km_per_s": 4.2, "lifetime_ps": 42, "percent_of_heat": 2.1}], "heat_capacity_weighted_anharmonic_linewidth_percent_of_frequency": 2.8, "cubic_forces_at_classical_thermal_displacements_percent_of_harmonic": 22, "four_phonon_percent_of_heat_carrying_phonons_scattering": 16, "tunnelling_percent_of_conductivity": 3}, "ground_state": {"method": "r²SCAN", "program": "dft", "energy_above_hull_meV_per_atom": 41, "magnetic_order": "none"}, "notes_on_the_results": {"notes": ["The direction of the lowest principal value lies 1° from the normal to a and b.", "The conductivity would be 19% higher without four-phonon scattering, and unchanged in the relaxation-time approximation.", "Our own correction for the longest sound waves, which phono3py's mesh samples poorly, gives 16% of the conductivity.", "Tunnelling isn't calculated again for the mean values without four-phonon scattering, with one isotope of each element and in grains, but is held at 0.09 W/(m K).", "By the fitted force constants, the lowest optical mode at Γ is 55 cm⁻¹, moving the atoms mostly along b, with 48% of its kinetic energy on Cd, 23% on Cu and 16% on Te; and the lowest mode of the waves that double the cell, at q = (1, 0, 1/2), is 43 cm⁻¹, moving the atoms mostly along c, with 45% of its kinetic energy on Cd and 39% on Te.", "A separate calculation of its harmonic spectrum, by frozen waves, found no imaginary mode at its own wavevectors."]}, "run_times": {"this_property": ["Drawing of randomly displaced supercells: 1 s on 4 vCPUs (Intel Xeon).", "r²SCAN single point, 66 runs: from 8 s to 30 s (both of those: 40 atoms, 9 k-points) on 16 vCPUs (AMD EPYC), summing to 15 min.", "r²SCAN single point, 116 runs: from 17 s (24 atoms, 9 k-points) to 44 s (32 atoms, 12 k-points) on 4 vCPUs (AMD EPYC), summing to 55 min.", "r²SCAN DFPT permittivity and Born charges with their ground state (8 atoms, 245 k-points, further k-points of its own for the field's response): 1.9 min on 16 vCPUs (AMD EPYC).", "phono3py and FourPhonon, phonon Boltzmann transport with three-phonon scattering and randomly sampled four-phonon processes, after a fit of force constants to given forces (8 atoms, 1,458 three-phonon q-points): 5.9 min on 16 vCPUs (Intel Xeon).", "Together these used 9.8 vCPU-hours."]}}